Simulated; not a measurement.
{"formula": "BaZn2(PO4)2", "space_group": "P2_1/c", "property": "point defect", "of": {"defect": "Mn on Zn's site", "site": ["Zn", "4e", 0.4271, 0.0745, 0.7102]}, "method": {"name": "r²SCAN supercell at one k-point, searched from several starting structures in PBEsol, corrected for its size, and set against HSE06's band edges", "program": "VASP 6.6.1, with our DFT code for the band edges and the permittivity, and pydefect 0.10.1 for the correction", "known_error": "Twenty-nine levels of Ti to Cu, nearly all in tetrahedral semiconductors, were 0.2 eV from measured ones on average, but both in gaps of over 3.5 eV were 0.8 too high; formation energies were 0.5 eV off for Schottky and Frenkel pairs, nearly all in halides, and a like calculation of neutral oxygen vacancies was 0.8 eV off."}, "notes": ["The remaining notes are on the crystal's structure and ground state.", "The gap in r²SCAN is typically 20 to 30% too narrow, by our tests."], "caution": "Some of these results are doubtful; see the notes after them.", "values": {"host_band_gap_eV": 6.11, "stable_charges": [2, 1, 0], "transition_levels": [{"charges": "+2/+1", "above_valence_band_eV": 0.82, "below_conduction_band_eV": 5.29}, {"charges": "+1/0", "above_valence_band_eV": 2.29, "below_conduction_band_eV": 3.83}], "formation_energy_with_fermi_level_at_valence_band_top_eV": {"+2": -2.96, "+1": -2.14, "0": 0.14}, "formation_energy_with_fermi_level_in_mid_gap_eV": 0.14, "growth_for_these_energies": {"favours_the_defect": "most", "chemical_potentials_from_elements_at_0_K_eV": {"Mn": -2.12, "Zn": -1.48}, "in_equilibrium_with": ["solid BaMn₂(PO₄)₂ from our own calculations"]}, "unpaired_electrons": {"+2": 3, "+1": 4, "0": 5}, "capture_of_a_carrier": {"charge_before": 1, "captures": "electron", "zero_phonon_line_eV": 3.83, "relaxation_energy_eV": 1.8, "mean_phonon_energy_meV": 72, "huang_rhys_factor": null, "classical_barrier_to_nonradiative_capture_eV": 0.57, "emission_peak_if_radiative_eV": 2.03, "emission_width_at_300_K_eV": 0.9}}, "structure": {"cell": {"a": 8.594, "b": 9.773, "c": 9.141, "beta": 91.41}, "sites": [["Ba", "4e", 0.2466, 0.0843, 0.1041], ["Zn", "4e", 0.085, 0.6814, 0.0586], ["Zn", "4e", 0.4271, 0.0745, 0.7102], ["P", "4e", 0.0578, 0.0888, 0.742], ["P", "4e", 0.4528, 0.7029, 0.0734], ["O", "4e", 0.0058, 0.0513, 0.3076], ["O", "4e", 0.045, 0.6328, 0.6294], ["O", "4e", 0.0521, 0.1921, 0.6159], ["O", "4e", 0.226, 0.0799, 0.8042], ["O", "4e", 0.297, 0.6528, 0.0096], ["O", "4e", 0.4216, 0.1933, 0.5443], ["O", "4e", 0.4446, 0.6462, 0.6237], ["O", "4e", 0.4947, 0.1111, 0.2962]], "relaxed_in": "r²SCAN", "starting_structure": "a measured one from the Crystallography Open Database"}, "ground_state": {"method": "r²SCAN", "program": "our DFT code", "energy_above_hull_meV_per_atom": 0, "magnetic_order": "none"}, "notes_on_the_results": {"notes": ["Charges from +3 to −1 were calculated, in a supercell of 104 atoms whose images lie 12.4 Å apart. There, at one mean-value k-point, away from Γ, VASP relaxed 32 defect structures with PBEsol, and then, with r²SCAN, the best at each charge that the defect held. A relaxation stops, often at its first step in the second functional, once it is predicted to gain under 4 meV more in the first or 8 meV in the second, and that gain is counted. One that runs out of steps may have up to 50 meV left. The size correction (after Kumagai and Oba) uses a static permittivity of 6.7 to 7.2 by axis. Of two sites it is on the one that is lowest at a charge of +3, by 0.36 eV in PBEsol. Its other charges were started only there, and on another site its levels may differ.", "Aligned by the mean electrostatic potential, HSE06's valence-band top lies 0.90 eV below r²SCAN's, and its conduction-band bottom 0.41 eV above r²SCAN's, whose gap is 4.81 eV with the supercell's settings. Unless it is said below, a deep level stays put while those edges move, so its depth changes by that edge's shift.", "At a charge of +2, with three unpaired electrons and 94% of the atoms' spin on one Mn, it has 5 O at 1.79 to 2.01 Å, where Zn had 4 O at 1.91 to 1.98 Å, and lies 0.3 Å off the site, and one O atom has moved 0.9 Å towards the defect's site. At a charge of +1, with four unpaired electrons and 95% of the atoms' spin on one Mn, it has 5 O at 1.90 to 2.04 Å, where Zn had 4 O at 1.91 to 1.98 Å, and lies 0.4 Å off the site, and one O atom has moved 0.8 Å towards the defect's site. At a charge of 0, with five unpaired electrons and 96% of the atoms' spin on one Mn, it has 4 O at 2.00 to 2.08 Å, where Zn had 4 O at 1.91 to 1.98 Å.", "At a charge of +1 the defect can capture an electron from the conduction-band bottom, which frees 3.83 eV. The atoms then move, by 6.6 amu^½ Å in mass-weighted distance, and give 1.80 eV to phonons, so the emission peaks at 2.03 eV. Of that relaxation, 0.40 eV is the correction for the cell's size, mostly for the ions' polarisation beyond it. The motion and its forces are only those within the cell. By the forces that set off that motion, the phonons' mean energy is 72 meV, and so the Huang–Rhys factor is 25. That makes the band 0.85 eV wide at half its height in the cold, and 0.90 eV at 300 K. The two states' parabolas cross 0.57 eV up, which is the classical barrier to capture without light. Any error in HSE06's gap passes into these energies. Stiff modes rule the phonons' mean energy, and far softer ones the atoms' motion, so that Huang–Rhys factor can't be trusted. This isn't the light of a transition within Mn's own d or f shells, which wasn't calculated. In our tests in GaN, this method's emission peaks were 0.15 to 0.9 eV too low.", "At a charge of −1 at least one starting structure didn't settle, or rearranged the whole cell, and is left out. Where Mn has a partly filled d or f shell, its levels are less sure, since r²SCAN misplaces such a shell.", "With the Fermi level at the valence-band top, the formation energy is −1.30 eV at a charge of +3 and 8.16 eV at −1. By these runs those charges are never stable, and in a larger cell the defect may not keep them.", "O₂ is taken as no richer than at 1000 K and 1 bar, and all else is at 0 K. Elemental Mn is taken as antiferromagnetic, body-centred cubic δ-Mn. That came out below α-Mn, the real form at room temperature, in the collinear magnetic orders that we calculated. With the Fermi level less than 2.14 eV above the valence-band top its energy is below zero, so it would form until it had pushed the Fermi level back.", "The level (+2/+1) lies inside r²SCAN's own valence band, and would leave the gap if it moved with that edge to HSE06's. By this method, the last hole at a charge of +2 is bound hardly more deeply, if at all, than one that traps itself in the perfect crystal, which gains 0.96 eV with its self-interaction avoided. So it may belong or pass to the host, and that charge may not be stable. Only the nearest neighbours are listed, so longer bonds may be left out. HSE06 often makes so wide a gap too narrow, by a few tenths of an eV or, in the widest, by over 2 eV, so levels may lie further from one edge or both than is given, and one just inside the true gap may be missed. The edges' error also passes into the formation energies of charged states, and of those with a shallow or localised carrier."]}, "run_times": {"this_property": ["Our DFT code, r²SCAN single point (52 atoms, 16 k-points): 14 s on 16 vCPUs (AMD EPYC).", "Our DFT code, HSE06 single point (52 atoms, 8 k-points): 2.9 min on 32 vCPUs (AMD EPYC).", "Our DFT code, r²SCAN single point with band energies (52 atoms, 36 k-points, bands at 4 k-points): 22 s on 16 vCPUs (AMD EPYC).", "Our DFT code, r²SCAN DFPT Γ-point phonons, permittivity and Born charges with their ground state (52 atoms, 16 k-points, further k-points of its own for the field's response): 4.6 min on 16 vCPUs (AMD EPYC).", "pydefect, finite-size charge corrections, 33 runs: 2 to 3 s each on 4 vCPUs, summing to 84 s.", "Its runs, timed or not, include those on the perfect crystal, and any on an element, but not those behind its hull of competing phases."]}}